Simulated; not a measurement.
{"formula": "Mg2HgTe3", "space_group": "Cc", "property": "band gap", "method": {"name": "HSE06, without phonons or spin–orbit coupling, but for the values that name the coupling", "program": "dft", "known_error": "In our tests on 150 semiconductors to which it gave 1 to 4 eV, HSE06 missed the measured gap by 0.3 eV on average, and was up to about 1 eV too narrow in ionic ones."}, "notes": ["The change that spin–orbit coupling makes to the gap is from HSE06 made self-consistent with it.", "In our tests on 16 gaps under 4 eV, HSE06 with the coupling was 0.2 eV narrower than measured on average, and it can be 1 eV narrower in an ionic crystal."], "structure": {"cell": {"a": 7.917, "b": 13.709, "c": 7.936, "beta": 109.59}, "sites": [["Mg", "4a", 0, 0.0827, 0], ["Mg", "4a", 0.0044, 0.2496, 0.5006], ["Hg", "4a", 0.0025, 0.4159, 0.9991], ["Te", "4a", 0.3739, 0.0854, 0.1207], ["Te", "4a", 0.3771, 0.253, 0.6286], ["Te", "4a", 0.3832, 0.4161, 0.128]], "relaxed_in": "r²SCAN+rVV10", "starting_structure": "a calculated one from the Alexandria database"}, "values": {"band_gap_eV": 2.07, "gap_type": "direct", "valence_top_at": "Γ", "conduction_bottom_at": "Γ", "least_direct_gap_eV": 2.07, "band_gap_with_spin_orbit_eV": 1.79, "least_direct_gap_with_spin_orbit_eV": 1.79}, "ground_state": {"method": "r²SCAN+rVV10", "program": "dft", "energy_above_hull_meV_per_atom": 12, "band_gap_eV": 1.71, "band_gap_with_spin_orbit_eV": 1.47, "magnetic_order": "none"}, "run_times": {"this_property": ["HSE06 single point with band energies (12 atoms, 3×3×3 k-mesh, bands at 4 k-points): 48 s on 16 vCPUs (AMD EPYC).", "HSE06 single point (12 atoms, 12 k-points): 14 s on 16 vCPUs (AMD EPYC).", "HSE06+SOC single point (12 atoms, 12 k-points): 94 s on 16 vCPUs (AMD EPYC).", "Together these used 42 vCPU-minutes."]}}